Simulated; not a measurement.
{"formula": "Cs2DyCl5", "space_group": "Pnma", "property": "electronic permittivity and Born charges", "method": {"name": "HSE06 perturbation theory, with the ions held, on the structure from r²SCAN+rVV10", "program": "our DFT code", "known_error": "In our tests of HSE06 on 19 crystals without moments, the electronic permittivity was typically 2% from the measured one, and at worst 35% too low, but no tested crystal had 4f in the core."}, "notes": ["The indices and the reflectance, at normal incidence, hold well below the gap and above the vibrations, and the polarisability is by Clausius and Mossotti's relation. A single permittivity is a mean over directions, and the single index and the reflectance follow from the mean electronic permittivity. The principal indices are listed lowest first, and the birefringence is their spread.", "Tensors have x along a and y in the plane of a and b, and a Born tensor is that of the atom at its site's listed position, with a row for each direction of the field. An element's sites are numbered in the structure's order.", "The structure's stability wasn't tested in HSE06.", "The remaining notes are on the crystal's structure and ground state.", "Dy is calculated as trivalent, with its 4f electrons held in the core, so their moment and levels are left out. Its PAW file is pslibrary's, regenerated with an added f projector that was set by agreement with VASP.", "The gap in r²SCAN+rVV10 is usually too narrow, but the 4f levels that are left out, above all Pr's and Tb's, can really lie inside a wide gap, and make the real one narrower still."], "caution": "Some of these results are doubtful; see the notes after them.", "structure": {"cell": {"a": 9.359, "b": 7.399, "c": 15.139}, "sites": [["Cs", "4c", 0.029, 0.25, 0.2087], ["Cs", "4c", 0.3299, 0.25, 0.9157], ["Dy", "4c", 0.3162, 0.25, 0.5668], ["Cl", "4a", 0, 0, 0], ["Cl", "4c", 0.205, 0.25, 0.4075], ["Cl", "4c", 0.4837, 0.25, 0.7029], ["Cl", "8d", 0.1577, 0.5093, 0.6204]], "relaxed_in": "r²SCAN+rVV10", "starting_structure": "a measured one from the Crystallography Open Database"}, "values": {"electronic_permittivity": 2.69, "refractive_index": 1.64, "principal_refractive_indices": [1.635, 1.637, 1.648], "birefringence": 0.014, "reflectance_below_the_gap": 0.059, "electronic_polarisability_Å3_per_formula_unit": 22.5, "electronic_permittivity_tensor": [[2.67, 0, 0], [0, 2.72, 0], [0, 0, 2.68]], "born_charges_e": [{"site": "Cs1", "mean": 1.35, "tensor": [[1.2, 0, -0.03], [0, 1.35, 0], [0, 0, 1.5]]}, {"site": "Cs2", "mean": 1.32, "tensor": [[1.38, 0, -0.1], [0, 1.29, 0], [-0.1, 0, 1.28]]}, {"site": "Dy", "mean": 3.52, "tensor": [[3.5, 0, -0.01], [0, 3.73, 0], [-0.01, 0, 3.34]]}, {"site": "Cl1", "mean": -1.33, "tensor": [[-1.4, 0.68, -0.39], [0.77, -1.62, 0.42], [-0.39, 0.36, -0.98]]}, {"site": "Cl2", "mean": -1.24, "tensor": [[-1.06, 0, -0.44], [0, -0.96, 0], [-0.29, 0, -1.7]]}, {"site": "Cl3", "mean": -1.2, "tensor": [[-1.13, 0, -0.34], [0, -0.94, 0], [-0.4, 0, -1.54]]}, {"site": "Cl4", "mean": -1.21, "tensor": [[-1.25, 0.4, 0.22], [0.39, -1.42, -0.28], [0.22, -0.27, -0.95]]}]}, "ground_state": {"method": "r²SCAN+rVV10", "program": "our DFT code", "energy_above_hull_meV_per_atom": 0, "magnetic_order_without_4f_moments": "none"}, "notes_on_the_results": {"notes": ["The field's k-mesh was a little too coarse. So HSE06's response is corrected by two thirds of the change that r²SCAN shows from that mesh to a converged one, since HSE06's electronic permittivity changed by about that share in our tests. Uncorrected, the mean electronic permittivity is 2.68."]}, "run_times": {"this_property": ["Our DFT code, HSE06 single point (32 atoms, 4 k-points): 5.1 min on 16 vCPUs (Intel Xeon).", "Our DFT code, HSE06 DFPT permittivity and Born charges with their ground state (32 atoms, 4 k-points): 27 min on 32 vCPUs (Intel Xeon).", "Our DFT code, r²SCAN DFPT permittivity and Born charges with their ground state, 2 runs (32 atoms): 80 s (4 k-points) and 6.8 min (12 k-points, 16-point k-mesh for the field's response in a reduced basis) on 16 vCPUs (AMD EPYC).", "Together these used 18 vCPU-hours."]}}